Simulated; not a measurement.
{"film": "HfSi", "face": "HfSi(210)", "precursor": "HfI4", "co_reactants": ["SiH3CH3"], "about": "A calculated cycle of thermal atomic layer deposition (ALD), in growth on one face of the film itself, so it says nothing of nucleation on another material. Its values are calculated, and use a measurement only where they say so. The precursor and the process may never have been tried, and volatility wasn't calculated. * marks an adsorbed species, (g) a gas and (s) a solid. Formulas show which atoms are joined, and no multiple bonds.", "caveat": "In rev-vdW-DF2's tests of this slab with Cl, CO and an adatom, a finer k-mesh than the energies' moved an energy of adsorption by up to 0.004 eV (0.2%), a wider cell (where the site was the same) by 0.009 eV (0.5%), and more held layers by 0.07 eV (4.1%), where the percentages are of those energies' mean size.", "series": ["Thermal ALD on HfSi(210) with SiH3CH3, in which the metal's precursor changes", "Thermal ALD on HfSi(210) from HfI4, in which the co-reactant changes", "Thermal ALD from HfI4 and SiH3CH3, in which the film or its face changes"], "conditions": "HfI4 at 10 Pa for 2 s, then SiH3CH3 at 100 Pa for 10 s, each followed by 5 s in vacuum.", "method": {"slab": "The slab was cut from the crystal at rev-vdW-DF2's lattice (a = 6.878, b = 3.778, c = 5.234 Å), and is 6.0 Å thick, with its lowest 42% of atoms held and Si outermost. In rev-vdW-DF2 it had the lowest surface energy of 39 endings of 9 low-index faces that aren't polar, each in its smallest cell, at chemical potentials midway between those of the film's equilibria with its two neighbouring solids.", "dft": "Plane-wave PAW DFT in our DFT code. Each adsorbed fragment and each step was calculated alone on a slab about 11 to 14 Å wide. Learned potentials proposed poses and paths, and rev-vdW-DF2 gave the structures and the adsorbates' harmonic vibrations. r²SCAN+rVV10, optB88-vdW and RPBE are single points on those. optB88-vdW is close kin to rev-vdW-DF2, so their agreement shows little. RPBE has no dispersion, and can leave a molecule unbound on those structures, which acts as a false barrier to its landing, so its kinetics means little for bulky precursors.", "network": "The steps were listed by rule: the loss of each ligand, the scissions of small fragments, chosen transfers of H and of ligands, and the ways to volatile products. A step outside that list may be faster. A metal complex or silane that any of our cycles doses is taken only in the pose in which it lands, even where a step makes it on the face. Some have a form that is lower by 0.2 to about 2 eV, so such a step can be far too slow. No step here joins C* to C2*, which can matter. ", "rates": "Harmonic transition-state theory, on the adsorbates' own modes less a saddle's lowest, with those under 50 cm⁻¹ raised to that, and ideal gases with their full entropy. There's no tunnelling, and equivalent paths count once. Diffusion and a molecule's landing in its adsorbed state are assumed to have no barrier. An atom joins or leaves a solid, with no barrier, as a bare adatom. On a flat face a lone one usually lies well above the solid, so the last ligand may leave more easily at a real step or island. A metal atom can also do so with one of the face's O, as at a kink, and in a further run with one halogen. Either can give etching, which may or may not be real. Where DFT's layers of a compound film's own elements, or of Al or Zn, gather into islands, atoms also pass straight between those and the solids, which can speed etching as well as growth, though a step's values are a lone adatom's. Other atoms first have to leave theirs.", "simulation": "Our own mean-field rate equations, with 15 sites a nm² and nothing fitted to measurements, ran from the clean face for up to 100 cycles. Residues can go on building up for thousands, so even a growth that isn't marked as still changing may later fall, or stop. By-products never return, one with a metal, Si or B but no C or H leaves no faster than its vapour pressure in that functional allows (where it isn't also a reactant, and the calculated solids and 100 Pa of O2 can make it up; RPBE's is often many powers of ten above the others', and can give false etching), and the face keeps its structure. In a cycle, residues stay on top and block the face, and a solid that their chemical potentials favour is only noted. The precursor was also run by itself, on the steps that all its cycles on this face share, and once more with its metal's carbides, nitrides, oxides and phosphides free to grow and one atomic layer of the film within reach. Any carbon of its own can also become graphite, with no barrier, in a third such run, and in no other. In those three its own O, and its N except on a nitride, are crowded as its other fragments are. No other solid has a surface of its own, so the model can miss the growth of an oxide that ends a real window. The cycles ended sooner only where they repeated exactly, or were very slow to integrate. Any others are marked as still changing if their deposit varied by over 5% plus 0.005 atoms a nm² in the last 30, unless they swing. A swing's mean can depend on the time steps. The metal and each calculated compound of the film's two elements can grow, with no barrier to nucleation or to mixing, though a bare metal atom reaches a compound only through its pure solid, and one atomic layer of the earlier film can react in each cycle, or in the whole of a reactant's run by itself. Many windows rest on that depth. Si or B that nothing takes up stays adsorbed, so its dose limits itself by assumption. Bare foreign adatoms that are under 1e-20 a site name no solid, unless the face also holds islands of them, or bare carbon chains.", "crowding": "A fragment's binding weakens as in DFT's layers of it, or of one with the same two or more atoms other than H, and steeply beyond the densest, which a small cell can make too sharp for a large ligand. Any other, and NH3, is raised by the layer's spreading pressure times its van der Waals footprint, and if it's volatile by at most its binding. Any attraction in DFT's layers is left out, unless single atoms gather into islands. A gas with a calculated vapour pressure counts as volatile above 1e-4 Pa, a sharp switch that can itself start or stop the growth. Only this cycle's own layers lend their curves, so another cycle on this face may crowd the same fragment differently. A molecule that may lie on top of the layer takes almost no room, so one that evaporates slowly can pile up past a layer. A metal complex's saddle is raised as its reactants are, and any other by the mean of its two sides. There are no hydrogen bonds between unlike species, so NH3 and H2O are hindered too much. In 5678 of our rev-vdW-DF2 calculations of a fragment or a saddle in a layer of another, made after this rule was chosen, the mean rise was 0.52 eV, and 0.80 eV by this rule, whose mean error was 0.50 eV (77% of the rises' mean size). 40% of those layers were of O, CO, Cl or F, and 75% on pure metals. A full layer can jam, since a step's products need their whole size in it, which can give a false lack of growth. Growth can be very sensitive to those sizes: making one residue 7% smaller cut one cycle's a hundredfold, and giving fragments that differ only in H their own sizes, in place of one, moved some onsets by over 200 K, in several functionals alike. The model also assumes that H crowds only H, that bare metal atoms crowd only each other, that a co-reactant's own O, N, halogen, Si, B, Al or Zn species crowd only each other (but for O beside a halide or oxide precursor), and that all the rest crowd each other. In DFT's layers those groups do crowd each other. The assumption stands in for a real layer's defects and for reactions on top of it, so the groups' amounts can add up to more than a real face holds. One further run has a single group."}, "checks_against_measurements": ["This model missed our pass mark against published processes (70% of each outcome right, and temperatures within 50 K, better than guessing their median and 75% in order). So did an earlier version, whose cases guided its changes. It ran at its own doses, on flat faces, and is fitted to no case, but wasn't built blind to any. Growth counted, self-limited or not, at any temperature that the paper tried, unless one foreign solid stayed favoured. The figures are rev-vdW-DF2's. Its new cases are too few for a pass. Of 6 processes that grew the metal, it grew it in 3, but all of those are just old cases with one more dose. In 6 that grew an oxide or a nitride, it grew no metal, but nothing else either. For 7 precursors, its temperatures of decomposition were a mean 219 K from the published ones (42% of the absolute temperature; +162 K with its sign), or 120 K (23%; +40 K) if their carbon can become graphite, against 85 K for guessing their median. Many of the published ones are only upper bounds, and one is disputed. On the old cases, which are no test of the changes, it grew the metal in 19 of the 24 that did (RPBE in 4, and rev-vdW-DF2 in 2 if every adsorbate crowds every other), and wrongly in 3 of the 11 that didn't. It was off by 78 K (16%; +58 K) in 18 lowest reported temperatures of growth, against 47 K for guessing, and by 267 K (50%; +255 K) in 8 of decomposition, or 126 K (24%; +37 K) with graphite, against 86 K. Temperatures outside 50 to 650 °C count as those ends, and without graphite 9 of the 15 precursors didn't decompose below 650 °C. Most of the processes that grew the metal burn the ligands of Ru, Rh or Ir, and none confirms the model's growth from a chloride, or of a silicide or an aluminide.", "The model also missed our pass mark on published processes for Co, Cu, Ni, Pt, W and four nitrides, with no silicide or aluminide among them. They were listed beforehand, but the model was then changed after runs on closely related cycles, and a few weren't calculated. In rev-vdW-DF2 it grew the metal in 13 of 15 that did (7 if every adsorbate crowds every other, and 4 in RPBE), though two of those were only a Cu precursor's own decomposition. The count stayed at 13 until more of nitrogen's steps were added, which made it 14, but that came after these results had been seen, so the gain is no test. It grew the metal in just 2 of 12 more that had been set aside as poorer tests. It grew a conducting nitride in 2 of 10 that did, and only from 450 °C. Of 28 that gave an oxide, another nitride or nothing, it wrongly grew the conductor in 11 (4 with that crowding), and nothing in 14. With O₂ or O₃ as the only co-reactant, all 12 processes of Co, Cu, Ni and W really gave oxides, but it gave the metal in 7. It was off by a mean 122 K (23% of the absolute temperature; +89 K with its sign) in 11 lowest reported temperatures of growth, most of all on the nitrides, against 79 K for guessing their median. In 11 temperatures of decomposition, many only bounds and none on Cu or Ni, it was off by 264 K (51%; +264 K), or 135 K (26%; +84 K) with graphite, against 66 K. Those figures count as 650 °C the 2 that didn't grow below that, and the 7 that didn't decompose (1 with graphite).", "Against the tabulated enthalpies of 26 whole reactions of 12 precursors (halides, carbonyls and RuO₄), for each molecule of precursor, the mean absolute error was 1.57 eV (47% of the mean size) in rev-vdW-DF2, 1.59 (47%) in r²SCAN+rVV10, 1.94 (57%) in optB88-vdW and 1.76 (52%) in RPBE. Every one was too far uphill in every method, so the methods' spread doesn't show this error. VASP repeated three of them in all but RPBE, and was a further 0.05 to 0.36 eV uphill (2% to 13% of the error). In rev-vdW-DF2, 93 differences between them of over 0.3 eV (5.1 on average) were 15% off, and 95% had the right sign. So rev-vdW-DF2 missed our pass mark (0.5 eV and 15%). For 3 that burn two precursors' ligands, the mean absolute error was 5.53 eV (8.9% of the mean size) in rev-vdW-DF2, 4.46 (7.1%) in r²SCAN+rVV10, 5.67 (9.1%) in optB88-vdW and 4.88 (7.8%) in RPBE. So rev-vdW-DF2 missed our pass mark (the same).", "Against 15 barriers of small molecules on Ru, Rh, Ir and NiAl, derived from measurements (three are those of functionals that match molecular beams, one of them RPBE), the mean absolute error was 0.41 eV (46% of the mean size) in rev-vdW-DF2, 0.50 (55%) in r²SCAN+rVV10, 0.35 (39%) in optB88-vdW and 0.16 (18%) in RPBE. On average rev-vdW-DF2 put the 7 from the gas 0.56 eV (77%) too low, the 5 splittings on the surface 0.29 eV (31%) too low and the 3 recombinations 0.28 eV (22%) too high. In rev-vdW-DF2, 29 differences between them of over 0.2 eV (0.87 on average) were 58% off, and 86% had the right sign. So rev-vdW-DF2 missed our pass mark (0.2 eV and 25%, with differences under 50% off and 85% right in sign). RPBE met it. Trends between faces are barely tested. No measured case had a halogen, a precursor or a large ligand, or was on Mo or a silicide.", "Against 9 binding energies of H, O and small molecules on Ru, Rh and Ir, derived from measurements, the mean absolute error was 0.33 eV (29% of the mean size) in rev-vdW-DF2, 0.49 (43%) in r²SCAN+rVV10, 0.33 (29%) in optB88-vdW and 0.29 (25%) in RPBE. In rev-vdW-DF2, all of them were too strong. RPBE's error is mostly that of NH₃ and two alkanes, which it binds too weakly or not at all. In rev-vdW-DF2, 7 differences between them of over 0.2 eV (0.61 on average) were 25% off, and 100% had the right sign. So rev-vdW-DF2 missed our pass mark (0.2 eV and 25%, with differences under 50% off and 85% right in sign). Trends between faces are barely tested. No measured case had a halogen, a precursor or a large ligand, or was on Mo or a compound."], "this_network": {"fragments": 48, "steps": {"with a saddle": 65, "with no saddle on their lowest proposed path": 3, "with an estimated top": 5, "dropped, since a fragment of theirs falls apart by itself": 1}, "layers": 11}, "how_steps_are_given": "Each functional's list is the reaction energy and the barrier (electronic, in eV), and log10 of the rate constant per second at 200, 300 and 400 °C. All are for the bare face, and count from reactants that lie apart, so crowding changes them. A rate is the constant times each reactant's coverage, and a landing's is for one site at its dose's pressure. The bonds and the prefactor are rev-vdW-DF2's, and the prefactor goes with the electronic barrier at 300 °C. The lists of fastest steps rank only scissions, chosen transfers and desorption, and not additions or most other reverse steps, which may be faster.", "cycle": {"simulation": "rev-vdW-DF2's at 650 °C", "outcome": "self-limited growth, off the film's composition, with solid C favoured", "its last cycle's balance for each Hf atom, to two figures, without traces but with side reactions, which an endless supply of gas can make huge": "1.4 HfI4(g) + 2.7 SiH3CH3(g) → HfSi2(s) + 0.42 HfI3(g) + 0.68 SiI2(g) + 1.1 C2H2(g) + 6.1 H2(g) + 0.12 CH3(g) + 0.32 CH4(g) + 3 I(g)", "route": "One closed route along that cycle's net flows, for one unit of HfSi2. Others run beside it, so its net reaction needn't be the balance.", "net": {"reaction": "HfI4(g) + 2 SiH3CH3(g) → HfSi2(s) + C2H2(g) + 5 H2(g) + 4 I(g)", "electronic energy, and free energy at 200, 300 and 400 °C with each gas at 1 bar, in eV": {"rev-vdW-DF2": [11.36, 7.32, 6.59, 5.84], "r²SCAN+rVV10": [11.94, 7.91, 7.17, 6.43], "optB88-vdW": [11.68, 7.65, 6.91, 6.16], "RPBE": [11.4, 7.37, 6.63, 5.88]}, "agreement": "The functionals agree on the sign at 300 °C, where they differ by up to 0.58 eV, or 8% of its mean size."}, "doses": [{"dose": "HfI4", "sum": "HfI4(g) + Si* → HfSi(s) + 4 I(g)", "steps": [{"step": "HfI4(g) → HfI4*", "rev-vdW-DF2": [-3.42, 0.0, 3.5, 3.4, 3.4], "r²SCAN+rVV10": [-3.56, 0.0, 3.5, 3.4, 3.4], "optB88-vdW": [-3.4, 0.0, 3.5, 3.4, 3.4], "RPBE": [-1.46, 0.0, 3.5, 3.4, 3.4]}, {"step": "HfI4* → HfI3* + I*", "rev-vdW-DF2": [0.05, 0.17, 10.5, 10.8, 11.0], "r²SCAN+rVV10": [0.03, 0.18, 10.3, 10.7, 10.9], "optB88-vdW": [0.04, 0.19, 10.2, 10.6, 10.8], "RPBE": [-0.16, 0.22, 9.9, 10.3, 10.6], "bonds_at_the_saddle": "Hf–I 3.47 Å", "log10_prefactor": 12.3}, {"step": "HfI3* → HfI2* + I*", "rev-vdW-DF2": [0.57, 0.57, 6.9, 7.8, 8.5], "r²SCAN+rVV10": [0.65, 0.65, 6.0, 7.1, 7.9], "optB88-vdW": [0.53, 0.53, 7.1, 8.0, 8.6], "RPBE": [0.38, 0.45, 7.5, 8.4, 9.0], "bonds_at_the_saddle": "Hf–I 4.19 Å", "log10_prefactor": 12.8}, {"step": "HfI2* → HfI* + I*", "rev-vdW-DF2": [1.01, 1.01, 2.4, 4.3, 5.5], "r²SCAN+rVV10": [1.16, 1.16, 0.8, 3.0, 4.5], "optB88-vdW": [0.98, 0.98, 2.7, 4.4, 5.6], "RPBE": [0.95, 0.96, 2.2, 4.0, 5.2], "bonds_at_the_saddle": "Hf–I 4.23 Å", "log10_prefactor": 13.2}, {"step": "HfI* → Hf* + I*", "rev-vdW-DF2": [0.97, 0.97, 2.8, 4.7, 6.0], "r²SCAN+rVV10": [1.16, 1.16, 0.8, 3.0, 4.6], "optB88-vdW": [0.95, 0.95, 3.0, 4.9, 6.1], "RPBE": [0.98, 0.98, 2.7, 4.4, 5.6], "bonds_at_the_saddle": "Hf–I 4.19 Å", "log10_prefactor": 13.2}, {"step": "I* → I(g)", "times": "4", "rev-vdW-DF2": [2.94, 2.94, -16.9, -11.5, -7.8], "r²SCAN+rVV10": [2.99, 2.99, -17.4, -12.0, -8.1], "optB88-vdW": [2.98, 2.98, -17.4, -11.9, -8.1], "RPBE": [2.48, 2.48, -12.0, -7.5, -4.3], "log10_prefactor": 14.3}, {"step": "Hf* → Hf(s)", "reaction_energy_eV": {"rev-vdW-DF2": -1.46, "r²SCAN+rVV10": -1.71, "optB88-vdW": -1.49, "RPBE": -1.51}}, {"step": "1/2 Hf(s) + Si* → 1/2 HfSi2(s)", "times": "2", "reaction_energy_eV": {"rev-vdW-DF2": -0.97, "r²SCAN+rVV10": -1.07, "optB88-vdW": -0.96, "RPBE": -0.96}}, {"step": "HfSi2(s) → HfSi(s) + Si*", "reaction_energy_eV": {"rev-vdW-DF2": 0.21, "r²SCAN+rVV10": 0.19, "optB88-vdW": 0.21, "RPBE": 0.19}}]}, {"dose": "SiH3CH3", "sum": "HfSi(s) + 2 SiH3CH3(g) → HfSi2(s) + C2H2(g) + 5 H2(g) + Si*", "steps": [{"step": "SiH3CH3(g) → SiH3CH3*", "times": "2", "rev-vdW-DF2": [-1.26, 0.0, 5.1, 5.0, 5.0], "r²SCAN+rVV10": [-1.35, 0.0, 5.1, 5.0, 5.0], "optB88-vdW": [-1.2, 0.0, 5.1, 5.0, 5.0], "RPBE": [-0.49, 0.0, 5.1, 5.0, 4.9]}, {"step": "SiH3CH3* → SiH2CH3* + H*", "times": "2", "rev-vdW-DF2": [-0.11, 0.19, 11.6, 11.9, 12.1], "r²SCAN+rVV10": [-0.12, 0.21, 11.4, 11.7, 11.9], "optB88-vdW": [-0.04, 0.21, 11.4, 11.7, 11.9], "RPBE": [-0.06, 0.2, 11.5, 11.8, 12.0], "bonds_at_the_saddle": "Si–H 1.87 Å", "log10_prefactor": 13.6}, {"step": "SiH2CH3* → SiHCH3* + H*", "times": "2", "rev-vdW-DF2": [0.12, 0.27, 10.8, 11.2, 11.6], "r²SCAN+rVV10": [0.17, 0.31, 10.4, 10.9, 11.3], "optB88-vdW": [0.13, 0.3, 10.5, 11.0, 11.3], "RPBE": [0.16, 0.3, 10.6, 11.0, 11.4], "bonds_at_the_saddle": "Si–H 2.00 Å", "log10_prefactor": 13.7}, {"step": "SiHCH3* → SiCH3* + H*", "times": "2", "rev-vdW-DF2": [0.52, 0.57, 8.2, 9.2, 9.9], "r²SCAN+rVV10": [0.55, 0.6, 7.9, 8.9, 9.6], "optB88-vdW": [0.6, 0.62, 7.6, 8.7, 9.4], "RPBE": [0.64, 0.64, 7.3, 8.5, 9.3], "bonds_at_the_saddle": "Si–H 2.17 Å", "log10_prefactor": 14.1}, {"step": "SiCH3* → CH3* + Si*", "times": "2", "rev-vdW-DF2": [0.18, 0.69, 5.4, 6.6, 7.5], "r²SCAN+rVV10": [0.19, 0.78, 4.5, 5.8, 6.8], "optB88-vdW": [0.23, 0.68, 5.5, 6.7, 7.5], "RPBE": [0.41, 0.76, 4.7, 6.0, 6.9], "bonds_at_the_saddle": "C–Si 2.55 Å", "log10_prefactor": 12.7}, {"step": "HfSi(s) + Si* → HfSi2(s)", "reaction_energy_eV": {"rev-vdW-DF2": -0.21, "r²SCAN+rVV10": -0.19, "optB88-vdW": -0.21, "RPBE": -0.19}}, {"step": "CH3* → CH2* + H*", "times": "2", "rev-vdW-DF2": [-0.16, 0.82, 5.8, 7.1, 8.0], "r²SCAN+rVV10": [-0.17, 0.91, 4.8, 6.3, 7.3], "optB88-vdW": [-0.16, 0.85, 5.5, 6.8, 7.8], "RPBE": [-0.04, 0.89, 5.0, 6.4, 7.4], "bonds_at_the_saddle": "C–H 1.71 Å", "log10_prefactor": 14.3}, {"step": "CH2* → CH* + H*", "times": "2", "rev-vdW-DF2": [0.26, 0.97, 3.9, 5.5, 6.6], "r²SCAN+rVV10": [0.28, 1.06, 2.9, 4.7, 6.0], "optB88-vdW": [0.25, 1.0, 3.5, 5.2, 6.4], "RPBE": [0.31, 0.99, 3.6, 5.3, 6.5], "bonds_at_the_saddle": "C–H 1.73 Å", "log10_prefactor": 14.0}, {"step": "2 CH* → C2H2*", "rev-vdW-DF2": [-0.03, 1.25, -0.3, 2.0, 3.6], "r²SCAN+rVV10": [0.04, 1.36, -1.5, 1.1, 2.8], "optB88-vdW": [0.06, 1.3, -0.9, 1.5, 3.2], "RPBE": [0.01, 1.3, -0.9, 1.6, 3.3], "bonds_at_the_saddle": "C–C 2.31 Å", "log10_prefactor": 13.0}, {"step": "C2H2* → C2H2(g)", "rev-vdW-DF2": [2.41, 2.41, -8.0, -3.6, -0.6], "r²SCAN+rVV10": [2.57, 2.57, -9.7, -5.0, -1.7], "optB88-vdW": [2.29, 2.29, -6.7, -2.5, 0.4], "RPBE": [1.61, 1.61, 0.5, 3.4, 5.4], "log10_prefactor": 17.6}, {"step": "2 H* → H2*", "times": "5", "rev-vdW-DF2": [0.09, 0.67, 6.5, 7.7, 8.6], "r²SCAN+rVV10": [0.1, 0.71, 6.1, 7.4, 8.3], "optB88-vdW": [0.05, 0.66, 6.6, 7.8, 8.6], "RPBE": [-0.03, 0.62, 7.1, 8.2, 9.0], "bonds_at_the_saddle": "H–H 1.29 Å", "log10_prefactor": 13.6}, {"step": "H2* → H2(g)", "times": "5", "rev-vdW-DF2": [0.38, 0.38, 11.0, 11.6, 11.9], "r²SCAN+rVV10": [0.44, 0.44, 10.4, 11.1, 11.5], "optB88-vdW": [0.37, 0.37, 11.2, 11.7, 12.1], "RPBE": [0.18, 0.18, 13.0, 13.1, 13.1], "log10_prefactor": 14.9}]}]}, "competing_reactions": {"fastest_steps_of_each_reactant_and_ligand": {"HfI4*": [{"step": "HfI4* → HfI3* + I*", "values": "as above"}, {"step": "HfI4* + Si* → HfI3* + SiI*", "rev-vdW-DF2": [0.39, 0.48, 7.0, 7.9, 8.6], "r²SCAN+rVV10": [0.49, 0.64, 5.4, 6.6, 7.4], "optB88-vdW": [0.38, 0.54, 6.4, 7.5, 8.2], "RPBE": [0.25, 0.69, 4.8, 6.1, 7.0], "bonds_at_the_saddle": "Hf–I 3.62 Å, I–Si 3.22 Å", "log10_prefactor": 12.2}, {"step": "HfI4* + SiH3* → HfI3* + SiH3I*", "rev-vdW-DF2": [0.25, 0.61, 5.7, 6.9, 7.7], "r²SCAN+rVV10": [0.26, 0.69, 4.8, 6.2, 7.1], "optB88-vdW": [0.3, 0.54, 6.4, 7.5, 8.2], "RPBE": [0.14, 0.68, 5.0, 6.3, 7.3], "bonds_at_the_saddle": "Hf–I 4.01 Å, I–Si 3.02 Å", "log10_prefactor": 12.3}, {"step": "HfI4* → HfI4(g)", "rev-vdW-DF2": [3.42, 3.42, -17.8, -11.7, -7.4], "r²SCAN+rVV10": [3.56, 3.56, -19.3, -12.9, -8.5], "optB88-vdW": [3.4, 3.4, -17.6, -11.5, -7.2], "RPBE": [1.46, 1.46, 3.1, 5.6, 7.3], "log10_prefactor": 18.4}], "SiH3CH3*": [{"step": "SiH3CH3* → SiH2CH3* + H*", "values": "as above"}, {"step": "SiH3CH3* → SiH3CH3(g)", "rev-vdW-DF2": [1.26, 1.26, 3.7, 5.9, 7.5], "r²SCAN+rVV10": [1.35, 1.35, 2.7, 5.1, 6.8], "optB88-vdW": [1.2, 1.2, 4.3, 6.5, 7.9], "RPBE": [0.49, 0.49, 11.9, 12.7, 13.1], "log10_prefactor": 17.0}, {"step": "SiH3CH3* → SiH3* + CH3*", "rev-vdW-DF2": [0.5, 1.12, 1.0, 3.0, 4.4], "r²SCAN+rVV10": [0.51, 1.16, 0.5, 2.6, 4.1], "optB88-vdW": [0.6, 1.18, 0.3, 2.4, 3.9], "RPBE": [0.77, 1.29, -0.9, 1.5, 3.1], "bonds_at_the_saddle": "C–Si 2.12 Å", "log10_prefactor": 12.8}]}, "the_precursor_alone": {"about": "One dose and purge of the precursor on the clean face at 400 °C, in rev-vdW-DF2's simulation.", "gases_given_off_less_taken_up_per_nm2": {"HfI4(g)": -1.5}, "left_on_each_nm2": {"I*": 0.98, "HfI3*": 0.98, "HfI4*": 0.55, "Si*": 0.06}, "one_of_its_routes": "HfI4(g) → HfI4*", "steps": [{"step": "HfI4(g) → HfI4*", "values": "as above"}]}, "by_thermodynamics": {"about": "Each reactant's most favourable overall reaction by itself or with the film, whatever its rate, among the calculated solids and this network's gases, by rev-vdW-DF2's free energy at 300 °C.", "HfI4": "none", "SiH3CH3": {"reaction": "3 HfSi(s) + SiH3CH3(g) → 2 HfSi2(s) + HfC(s) + 3 H2(g)", "electronic energy, and free energy at 200, 300 and 400 °C with each gas at 1 bar, in eV": {"rev-vdW-DF2": [-0.06, -1.36, -1.55, -1.76], "r²SCAN+rVV10": [0.24, -1.06, -1.26, -1.46], "optB88-vdW": [0.0, -1.3, -1.49, -1.7], "RPBE": [0.7, -0.6, -0.8, -1.0]}, "agreement": "The functionals agree on the sign at 300 °C, where they differ by up to 0.75 eV, or 59% of its mean size."}}, "decomposition_in_the_gas": {"method": "Single points in Gaussian bases in our DFT code, on PBE0-D3(BJ) structures, for the single steps that a search with the learned potential OrbMol-v2 found likeliest. Saddles have transition-state theory's rates, and bonds that break without one a ceiling, from rejoining at every collision. The rates are for 10 Pa of the vapour in 100 Pa of N2, and are forward ones alone, so less is lost where the products rejoin. Surfaces, chains and routes of several steps aren't counted, and can be far faster. Against 5 measured rates of silanes' and aluminium alkyls' eliminations at high pressure, the rates were off by a mean factor of 18.1 in ωB97M-V, 19.8 in PBE0-D3(BJ) and 86.0 in r²SCAN-D4. As free-energy barriers, in ωB97M-V, 8 differences between them of over 0.2 eV (0.68 on average) were 29% off, and 100% had the right sign. So ωB97M-V missed our pass mark (tenfold, with differences under 50% off and 85% right in sign). No transition metal's rate was checked, nor the slowing at low pressure. These rates aren't in the simulation.", "HfI4": {"fastest_at_400_°C": "HfI4 → HfI3 + I", "log10 of a ceiling on the calculated channels' forward rate per second at 200, 300 and 400 °C": {"ωB97M-V": [-20.1, -14.1, -10.0], "PBE0-D3(BJ)": [-21.8, -15.4, -11.1], "r²SCAN-D4": [-21.5, -15.2, -10.9], "ωB97M(2)": [-22.6, -16.1, -11.7], "CCSD(T)": [-22.4, -15.9, -11.5]}}, "SiH3CH3": {"fastest_at_400_°C": "SiH3CH3 → SiHCH3 + H2", "doubts": ["This molecule is one of the check's. At 915 °C and high pressure, ωB97M-V's rate for single molecules is 1.8 times too slow."], "log10 of the calculated channels' forward rate per second at 200, 300 and 400 °C": {"ωB97M-V": [-14.1, -9.2, -5.7], "PBE0-D3(BJ)": [-12.9, -8.2, -4.9], "r²SCAN-D4": [-12.6, -7.9, -4.7], "ωB97M(2)": [-15.1, -10.0, -6.4], "CCSD(T)": [-14.6, -9.5, -6.0]}}}}, "simulated_growth": {"about": "Simulated every 25 °C. Growth is the metal's atoms a nm² in the last cycle, and counts from 0.15. It's unlimited, as in chemical vapour deposition, if it's over 30 or if a dose of the precursor by itself still deposits over a quarter as much after 200 to 1,900 s of it, on the shared steps, which lack any traps or routes that this cycle's add. That deposit may then still be changing, by tenfold or more. What one reactant deposits otherwise is named at about that share, and etching is a net loss of the metal. Such rates assume an endless supply of gas. Self-limited growth needn't be saturated, since the cycle may clear the residues that stop a reactant by itself. A window is where growth is self-limited, the metal's share of the deposit is within 9 at.% of the film's, the precursor doesn't go on depositing with its residues, and no foreign solid is named. One is named only if it's favoured at the end of every dose (in unlimited growth, of the precursor's), among the elements and the incomplete set of compounds, nearly all binary, that were calculated. The face also has to hold over one atom a nm² of each of its foreign elements, even if only in whole ligands, so a solid may be favoured within a window too. Of several, the one that gains most for each of its atoms is named, though another may be more stable. All four functionals put every checked deposition from a halide, a carbonyl or RuO4 too far uphill, by about half of its enthalpy's mean size, so a lack of growth, or etching, may be false even where they agree.", "rev-vdW-DF2": {"outcomes": {"50 to 550 °C": "no growth of HfSi, with solid SiC favoured", "575 to 625 °C": "no growth of HfSi, with solid C favoured", "650 °C": "self-limited growth, off the film's composition, with solid C favoured"}, "°C": [100, 150, 200, 250, 300, 350, 400], "Hf in a cycle": [0, 0, 0, 0, 0, 0, 0], "Si in a cycle": [0, 0, 0, 0, 0, 0, 0], "Hf from the precursor alone": [0, 0, 0, 0, 0, 0, 0], "at_400_°C_where_the_cycles_give_no_growth": {"left_on_each_nm2": {"Si*": 15, "C2*": 3.7}, "most_limiting_step": "None was confirmed. Making HfI* → Hf* + I* ten times faster both ways raises the growth a few cycles later from 5.1e-05 to 0.00029, the most of 21 tried that pile up no residue, but that gain fades. Over the last 20 of 200 more cycles the mean growth is 4.1e-05 with that haste, and 4.3e-05 without. No other step was followed so long."}}, "r²SCAN+rVV10": {"outcomes": {"50 °C": "no growth of HfSi, with solid SiC favoured", "75 °C": "no growth of HfSi", "100 to 650 °C": "no growth of HfSi, with solid SiC favoured"}, "°C": [100, 150, 200, 250, 300, 350, 400], "Hf in a cycle": [0, 0, 0, 0, 0, 0, 0], "Si in a cycle": [0, 0, 0, 0, 0, 0, 0], "Hf from the precursor alone": [0, 0, 0, 0, 0, 0, 0], "at_400_°C_where_the_cycles_give_no_growth": {"left_on_each_nm2": {"Si*": 15, "C2*": 2.4, "HfI3*": 0.42, "I*": 0.36}, "most_limiting_step": "The face is still slowly filling with I, of which the doses remove less than they bring."}}, "optB88-vdW": {"outcomes": {"50 °C": "no growth of HfSi, with solid SiC favoured", "75 to 125 °C": "no growth of HfSi", "150 to 550 °C": "no growth of HfSi, with solid SiC favoured", "575 to 625 °C": "no growth of HfSi, with solid C favoured", "650 °C": "self-limited growth, off the film's composition, with solid C favoured"}, "°C": [100, 150, 200, 250, 300, 350, 400], "Hf in a cycle": [0, 0, 0, 0, 0, 0, 0], "Si in a cycle": [0, 0, 0, 0, 0, 0, 0], "Hf from the precursor alone": [0, 0, 0, 0, 0, 0, 0], "at_400_°C_where_the_cycles_give_no_growth": {"left_on_each_nm2": {"Si*": 15, "C2*": 2.2, "I*": 0.53, "HfI3*": 0.41}, "most_limiting_step": "HfI* → Hf* + I*, in the dose and purge of SiH3CH3. Its barrier on the bare face is 0.95 eV. Made ten times faster both ways, it raises the growth a few cycles later from 0.00032 to 0.0024, the most of 18 tried that pile up no residue. Over the last 20 of 200 more cycles the mean growth is 0.00065 with that haste, and 0.00023 without. It makes a bare adatom, which real growth may not need."}}, "RPBE": {"outcomes": {"50 °C": "no growth of HfSi, with solid C favoured", "75 °C": "no growth of HfSi, with solid SiC favoured", "100 to 500 °C": "no growth of HfSi", "525 to 625 °C": "self-limited growth, off the film's composition", "650 °C": "self-limited growth, off the film's composition; a dose converts or removes nearly all of the main solid within reach, so the amounts may depend on that assumed depth"}, "°C": [100, 150, 200, 250, 300, 350, 400], "Hf in a cycle": [0, 0, 0, 0, 0, 0, 0], "Si in a cycle": [0, 0, 0, 0, 0, 0, 0], "Hf from the precursor alone": [0, 0, 0, 0, 0, 0, 0], "at_400_°C_where_the_cycles_give_no_growth": {"left_on_each_nm2": {"Si*": 15, "I*": 0.93, "C2*": 0.15}, "most_limiting_step": "None was found within a few cycles, but making I* → I(g) ten times faster both ways helps later. Over the last 20 of 200 more cycles the mean growth is 0.0028 with that haste, and 0.00083 without. No other step was followed so long."}}, "rev-vdW-DF2, if every adsorbate crowds every other": {"50 °C": "no growth of HfSi, with solid SiC favoured", "75 to 125 °C": "no growth of HfSi, with solid C favoured", "150 to 650 °C": "no growth of HfSi"}, "rev-vdW-DF2, if a metal atom can join or leave the film with one halogen, as at a kink": {"50 to 400 °C": "no growth of HfSi, with solid SiC favoured", "425 to 475 °C": "no growth of HfSi, with solid C favoured", "500 to 625 °C": "self-limited growth, off the film's composition, with solid C favoured", "650 °C": "self-limited growth, off the film's composition, with solid C favoured; a dose converts or removes nearly all of the main solid within reach, so the amounts may depend on that assumed depth"}}, "one_simulated_cycle": {"about": "Cycle 7 of rev-vdW-DF2's simulation at 650 °C, on each nm². Only the largest amounts are given.", "doses": [{"dose": "HfI4", "gases_given_off_less_taken_up": {"I(g)": 0.8, "HfI4(g)": -0.38, "SiI2(g)": 0.18, "HfI3(g)": 0.11, "I2(g)": 0.0087}, "left_after_its_purge": {"Si*": 15, "C2*": 3.7, "C*": 0.15}, "change_in_solids": {"HfSi(s)": 0.53, "HfSi2(s)": -0.34}}, {"dose": "SiH3CH3", "gases_given_off_less_taken_up": {"H2(g)": 1.6, "SiH3CH3(g)": -0.71, "C2H2(g)": 0.3, "CH4(g)": 0.086, "CH3(g)": 0.033}, "left_after_its_purge": {"Si*": 15, "C2*": 3.7, "C*": 0.15}, "change_in_solids": {"HfSi2(s)": 0.61, "HfSi(s)": -0.53}}]}, "simulated_window_up_to_400_°C": {"rev-vdW-DF2": "none", "r²SCAN+rVV10": "none", "optB88-vdW": "none", "RPBE": "none", "agreement": "No functional has one.", "rev-vdW-DF2, if every adsorbate crowds every other": "none", "rev-vdW-DF2, if a metal atom can join or leave the film with one halogen, as at a kink": "none"}}